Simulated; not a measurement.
{"formula": "GaBO3", "space_group": "R-3c", "property": "surface energy and band edges", "of": {"face": "(1 0 -1 1)", "termination": "half a plane of BO, with O at 0.76 Å beneath it as cut"}, "method": {"name": "r²SCAN on a slab, with HSE06 for the band edges that are marked so", "program": "dft", "known_error": "In our tests on ten faces, ionisation energies were on average 0.4 eV off in HSE06 and 0.8 in r²SCAN, and up to 1.1 and 1.7 too low (MgO), and seven faces' affinities 0.3 and 0.4 eV off on average, and up to 0.9 and 1.2; the surface energy is untested."}, "notes": ["The band edges are the crystal's own, and leave out the face's states in the gap.", "The cut leaves half of one plane on each side, and a face that ends in a whole plane can have very different values.", "The cut breaks 13.4 Ga–O (1.99 Å) and 4.5 B–O (1.38 Å) bonds per nm², for the two new faces together.", "The slab is bare and stoichiometric. A learned potential (PET-OMat) chose its cut and starting positions, from which r²SCAN relaxed it, with its middle held. A reconstruction may have been missed.", "The remaining notes are on the crystal's structure and ground state.", "The gap in r²SCAN is typically 20 to 30% too narrow, by our tests."], "caution": "Some of these results are doubtful; see the notes after them.", "values": {"surface_energy_J_per_m2": 1.45, "ionisation_energy_eV": 8.28, "electron_affinity_eV": 3.25, "ionisation_energy_hse06_eV": 9.13, "electron_affinity_hse06_eV": 2.87, "gap_at_face_eV": 4.26, "filled_surface_states_above_valence_top_eV": 0.38, "empty_surface_states_below_conduction_bottom_eV": 0.4, "tensile_surface_stress_averaged_over_directions_N_per_m": 0.2, "outer_atoms_move_out_from_slab_middle_A": {"B": -0.46, "O": 0.06}}, "structure": {"cell": {"a": 4.572, "c": 14.198}, "sites": [["Ga", "6b", 0, 0, 0], ["B", "6a", 0, 0, 0.25], ["O", "18e", 0.301, 0, 0.25]], "relaxed_in": "r²SCAN", "starting_structure": "a measured one from the Crystallography Open Database", "slab": {"atoms": 100, "thickness_A": 19.1, "surface_cell": {"a": 4.57, "b": 9.83, "gamma": 90.0}}}, "ground_state": {"method": "r²SCAN", "program": "dft", "energy_above_hull_meV_per_atom": 0, "magnetic_order": "none"}, "notes_on_the_results": {"notes": ["Relaxing forms new B–O bonds of 1.42 Å in place of severed ones.", "It moves B atoms by up to 1.3 Å, so the values are of a face that has rearranged, and may no longer end as it was cut.", "Another cut of this face gives 1.39 J/m²."]}, "run_times": {"this_property": ["The learned potential PET-OMat, first guess at the structure, which DFT may not use (10 atoms): 9 s on 4 vCPUs (Intel Xeon).", "The learned potential PET-OMat, screening and relaxations of candidate slabs, 3 runs (at most 128 atoms): from 83 s (1 face) to 11 min (13 faces) on 16 vCPUs (AMD EPYC), summing to 15 min.", "r²SCAN relaxation in a fixed cell (40 atoms, 12 k-points, cell with vacuum, 6 steps): 30 s on 4 vCPUs (Intel Xeon 6975P-C).", "r²SCAN single point, 2 runs: 14 s (10 atoms, 150 k-points) and 15 s (40 atoms, 15 k-points, cell with vacuum) on 4 vCPUs.", "r²SCAN relaxation in a fixed cell, 7 runs (cell with vacuum): from 10 s (30 atoms, 12 k-points, 6 steps) to 67 s (100 atoms, 8 k-points, 7 steps) on 16 vCPUs (Intel Xeon), summing to 3.7 min.", "r²SCAN single point, 8 runs (cell with vacuum): from 12 s (30 atoms, 20 k-points) to 46 s (100 atoms, 15 k-points) on 16 vCPUs (Intel Xeon), summing to 3.3 min.", "r²SCAN single point, 6 runs: from 9 s (10 atoms, 140 k-points) to 30 s (60 atoms, 6 k-points, cell with vacuum) on 4 vCPUs (Intel Xeon), summing to 2.0 min.", "r²SCAN single point with band energies, 4 runs (cell with vacuum): from 50 s (60 atoms, 15 k-points, bands at 22 k-points) to 95 s (100 atoms, 15 k-points, bands at 18 k-points) on 16 vCPUs (Intel Xeon), summing to 5.0 min.", "r²SCAN single point with band energies, 2 runs (10 atoms, bands at 1 k-point): 4 s (4×4×4 k-mesh) and 5 s (108 k-points) on 4 vCPUs (Intel Xeon).", "HSE06 single point with band energies (10 atoms, 4×4×4 k-mesh, bands at 1 k-point): 6 s on 16 vCPUs (AMD EPYC 9R45).", "HSE06 single point, 4 runs (cell with vacuum): from 60 s (30 atoms, 9 k-points) to 2.4 min (60 atoms, 6 k-points) on 16 vCPUs (Intel Xeon), summing to 5.8 min.", "Together these used 8.9 vCPU-hours.", "These runs were for 4 cuts of its faces together."]}}